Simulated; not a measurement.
{"formula": "BaLaCuTe3", "space_group": "P2_1/m", "property": "Bader charges", "method": {"name": "r²SCAN+rVV10, with Bader's analysis of the density", "program": "our DFT code", "known_error": "In our tests on over 100 crystals, our DFT code's and VASP's mean charges of an element differed by 0.01 e in the median, and by about 0.3 e at most, in perchlorates, where our DFT code's match a calculation with all the electrons."}, "notes": ["Sites are numbered by element in the order of the structure's list, and are given only where an element's atoms differ by 0.05 e or more.", "A Bader charge is not an oxidation state: in a salt it's usually smaller, and in an alloy it also counts how the atoms share the space.", "Our own script averages the atoms' charges, and gives any maximum of the density on a bond between two like atoms of a non-metal or metalloid to those atoms.", "The values leave out spin–orbit coupling.", "The remaining notes are on the crystal's structure and ground state.", "r²SCAN+rVV10 puts Cu's and Ag's filled d levels too high, so such a compound's gap is typically 0.6 to 1.1 eV too narrow, and can close."], "structure": {"cell": {"a": 9.618, "b": 4.508, "c": 9.846, "beta": 102.8}, "sites": [["Ba", "2e", 0.1793, 0.25, 0.2421], ["La", "2e", 0.6716, 0.25, 0.1656], ["Cu", "2e", 0.0811, 0.25, 0.5901], ["Te", "2e", 0.1022, 0.25, 0.864], ["Te", "2e", 0.5647, 0.25, 0.8255], ["Te", "2e", 0.8009, 0.25, 0.4869]], "relaxed_in": "r²SCAN+rVV10", "starting_structure": "a calculated one from the Alexandria database"}, "values": {"mean_charges_e": {"Ba": 1.41, "La": 1.73, "Cu": 0.18, "Te": -1.11}, "charges_of_unlike_sites_e": {"Te1": -1.14, "Te2": -1.26, "Te3": -0.92}, "mean_basin_volumes_Å3": {"Ba": 28.6, "La": 23.3, "Cu": 16.4, "Te": 45.3}}, "ground_state": {"method": "r²SCAN+rVV10", "program": "our DFT code", "energy_above_hull_meV_per_atom": 32, "magnetic_order": "none"}, "notes_on_the_results": {"notes": ["The remaining notes are on the crystal's structure and ground state.", "The crystal lies 32 meV per atom above another structure of this formula, a measured one (COD 1522269) in space group Pnma."]}, "run_times": {"this_property": ["Our DFT code, r²SCAN+rVV10 single point with Bader charges (12 atoms, 90 k-points): 18 s on 16 vCPUs (AMD EPYC)."]}}